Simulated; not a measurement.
{"formula": "Sr2CaV2O8", "space_group": "R-3m", "property": "large polarons", "method": {"name": "r²SCAN, by Fröhlich's model and Feynman's solution of it, from the band masses, the Born charges and the vibrations at Γ", "program": "dft", "known_error": "In our tests on six simple semiconductors and halides, the electrons' coupling lay within 20% of the value that follows from measurements in five (listed by Devreese, arXiv:cond-mat/0004497) and was half of it in CuCl (whose measured phonon we took from memory), and holes, edges of d or f bands and compounds of Pb, Bi or Po weren't tested."}, "notes": ["Masses are in electron masses, at the polar phonons' energy from each band edge, and α is the Fröhlich coupling. The model leaves out short-range forces, which can trap a carrier whatever its α.", "Here k is in the reciprocal vectors of the cell that is given.", "The remaining notes are on the crystal's structure and ground state.", "In our tests on thirteen oxides of pentavalent V, the gap in r²SCAN was from 13% narrower than the measured one to 30% wider, and more often wider."], "caution": "Some of these results are doubtful; see the notes after them.", "structure": {"cell": {"a": 5.592, "c": 19.776}, "sites": [["Sr", "6c", 0, 0, 0.1997], ["Ca", "3a", 0, 0, 0], ["V", "6c", 0, 0, 0.4033], ["O", "6c", 0, 0, 0.3187], ["O", "18h", 0.1657, 0.8343, 0.0982]], "relaxed_in": "r²SCAN", "starting_structure": "a calculated one from the Open Quantum Materials Database"}, "values": {"electron_frohlich_coupling": null, "electron_polaron_binding_meV": null, "electron_polaron_mass_m_e": null, "hole_frohlich_coupling": null, "hole_polaron_binding_meV": null, "hole_polaron_mass_m_e": null, "mean_longitudinal_polar_phonon_meV": null}, "ground_state": {"method": "r²SCAN", "program": "dft", "energy_above_hull_meV_per_atom": 18, "magnetic_order": "none"}, "notes_on_the_results": {"notes": ["A vibration at Γ is imaginary, at 54i cm⁻¹, so the crystal would distort. That vibration's kinetic energy is 53% O and 46% Ca.", "ε∞ is 3.62. What follows is for the undistorted crystal, and leaves out any vibration that stays imaginary with the long wave's own field. By the others, 1/ε∞ − 1/ε₀, as a mean over directions, is 0.224. The longitudinal polar modes that screen most lie between 17 and 120 meV. One mean stands for them only roughly. Of all this, only ε∞ counts as a value.", "Electrons, at the zone-boundary point k = (0.5, 0, 0.5): the conductivity mass is 2.2, and α uses ⟨√m⟩² = 2.3. Summed over the polar modes, α is 6.38, and with a mean phonon of 43 meV the length √(ħ/2mω) is 6.3 Å. The polaron is bound by 310 meV, and its mass is 22. The polaron's binding and mass are unsure, since so strongly coupled a carrier may well trap itself and hop, which a large polaron's model doesn't describe. None of these numbers for the electrons counts as a value, since the crystal would distort.", "Holes, at Γ: the conductivity mass is 2.0, and α uses ⟨√m⟩² = 2.8. Summed over the polar modes, α is 6.71, and with a mean phonon of 44 meV the length √(ħ/2mω) is 5.6 Å. The polaron is bound by 339 meV, and its mass is 130. With the band's anisotropy, the coupling is taken to add to the polaron's mass as α = 9.05 would in a round band. By direction and band, the masses run from about 1.4 to 29 or more, so one mass stands for them only roughly. The polaron's binding and mass are unsure, since so strongly coupled a carrier may well trap itself and hop, which a large polaron's model doesn't describe. None of these numbers for the holes counts as a value, since the crystal would distort."]}, "run_times": {"this_property": ["r²SCAN DFPT Γ-point phonons, permittivity and Born charges with their ground state (13 atoms, 4×4×4 k-mesh, further k-points of its own for the field's response): 17 s on 16 vCPUs (AMD EPYC).", "r²SCAN single point with band energies (13 atoms, 4×4×4 k-mesh, bands at 98 k-points): 8 s on 16 vCPUs (AMD EPYC).", "r²SCAN single point with band energies (13 atoms, 4×4×4 k-mesh, bands at 56 k-points): 10 s on 4 vCPUs (AMD EPYC).", "Together these used 7.3 vCPU-minutes."]}}